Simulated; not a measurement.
{"formula": "Sr5Al5Bi", "space_group": "P-6m2", "property": "electric field gradients and quadrupole couplings", "method": {"name": "r²SCAN", "program": "dft", "known_error": "In our tests on 74 crystals, 83 quadrupole couplings of various elements lay typically 10% from the measured ones, and within 25% four times in five, though small ones can be far off."}, "notes": ["The gradients are for atoms at rest. Vzz is the tensor's principal value of largest size. A coupling is the size of eQVzz/h, for the isotope's tabulated quadrupole moment Q (Stone, IAEA, INDC(NDS)-0833, 2021, and for Bi arXiv:2503.19488). A site's number counts its element's sites in the structure's order. The gradients are calculated with harder PAW data than usual, which can change the gradients at elements other than Bi by about a tenth.", "Spin–orbit coupling is left out, which can move the gradients at and beside Bi. In our tests it moved some heavy elements' by next to nothing, and Bi's in Bi₂Se₃ by over half."], "structure": {"cell": {"a": 5.848, "c": 10.85}, "sites": [["Sr", "1a", 0, 0, 0], ["Sr", "2h", "1/3", "2/3", 0.3284], ["Sr", "2i", "2/3", "1/3", 0.2109], ["Al", "2g", 0, 0, 0.3085], ["Al", "3k", 0.8266, 0.1734, 0.5], ["Bi", "1c", "1/3", "2/3", 0]], "relaxed_in": "r²SCAN", "starting_structure": "a calculated one, made by putting other elements into a structure from the Materials Project or the Crystallography Open Database and relaxing it with the learned potential PET-OMat"}, "values": {"sites": {"Sr1": {"Vzz_1e21_V_per_m2": -5.49, "asymmetry": 0.0, "isotope": "87Sr", "quadrupole_coupling_size_MHz": 40.5, "highest_NQR_line_MHz": 6.74}, "Sr2": {"Vzz_1e21_V_per_m2": 0.85, "asymmetry": 0.0, "isotope": "87Sr", "quadrupole_coupling_size_MHz": 6.26, "highest_NQR_line_MHz": 1.04}, "Sr3": {"Vzz_1e21_V_per_m2": -0.55, "asymmetry": 0.0, "isotope": "87Sr", "quadrupole_coupling_size_MHz": 4.09, "highest_NQR_line_MHz": 0.681}, "Al1": {"Vzz_1e21_V_per_m2": -0.72, "asymmetry": 0.0, "isotope": "27Al", "quadrupole_coupling_size_MHz": 2.54, "highest_NQR_line_MHz": 0.762}, "Al2": {"Vzz_1e21_V_per_m2": 0.78, "asymmetry": 0.72, "isotope": "27Al", "quadrupole_coupling_size_MHz": 2.76, "highest_NQR_line_MHz": 0.766}, "Bi": {"Vzz_1e21_V_per_m2": -3.62, "asymmetry": 0.0, "Vzz_axis": "along c (towards a neighbouring Sr)", "isotope": "209Bi", "quadrupole_coupling_size_MHz": 36.9, "highest_NQR_line_MHz": 6.15}}}, "ground_state": {"method": "r²SCAN", "program": "dft", "energy_above_hull_meV_per_atom": 9, "magnetic_order": "none"}, "notes_on_the_results": {"notes": ["By Löwdin's projections, Bi's p orbital along the axis of Vzz holds 1.26 electrons, and the two across it 1.28 each on average. These counts move charge from anions to cations, so they compare only between sites with like neighbours, and to about 0.03 electron. In our tests an imbalance of under 0.2 electron followed the gradient poorly.", "At Sr1, Sr2, Sr3, Al1 and Al2, a coarser mesh of k-points may change the gradient by up to a quarter, or by 0.04 × 10²¹ V/m² where it is small."]}, "run_times": {"this_property": ["r²SCAN single point with electric field gradients (11 atoms, 726 k-points, 800 eV cutoff): 27 s on 16 vCPUs (AMD EPYC).", "r²SCAN single point with electric field gradients (11 atoms, 405 k-points, 800 eV cutoff): 60 s on 4 vCPUs (AMD EPYC).", "r²SCAN single point (11 atoms, 405 k-points): 33 s on 4 vCPUs (AMD EPYC).", "Together these used 13 vCPU-minutes."]}}